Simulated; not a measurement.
{"formula": "Y7CoS5", "space_group": "Cmcm", "property": "magnetic ground state among collinear orders", "method": {"name": "r²SCAN", "program": "dft", "known_error": "On metals of V to Ni other than oxides and halides in our tests, it told rightly whether a magnet has a net moment or is an antiferromagnet in 82 of 96, made strong magnets' net moments 14% too large on average, and gave moments to 13 of 22 that have no magnetic order. Its competing phases and elements may have used any of our builds. Put on one zero, their energies agreed within 0.13 meV per atom in nine of ten, but about one magnetic run in fifty ended in another state."}, "notes": ["The moments are spins alone, and a site's is that within a sphere whose radius is about 0.4 of its atom's shortest bond.", "A label such as Y3 counts that element's sites, in the structure's order.", "Plain r²SCAN's moments in the antiferromagnetic metals that we tested were about right where the measured ones are large, but 1 to 2 μB too high where those are about 2 μB or less. Plain r²SCAN also gives moments, small or large, to many metals that have no magnetic order."], "caution": "Some of these results are doubtful; see the notes after them.", "values": {"magnetic_order": "antiferromagnetic", "kind_of_order_is_decided_in_this_method": false, "net_moment_μB_per_formula_unit": 0.0, "site_moments_μB": {"Y3": [0.06, -0.06], "Co": [1.62, -1.62]}, "list_of_orders": [{"order": "the ground state's order (spins opposed in none of the Co–Co pairs at 3.85 Å, none at 6.72 Å and half at 12.00 Å)", "energy_meV_per_magnetic_atom": -2.6}, {"order": "parallel spins", "energy_meV_per_magnetic_atom": 0}, {"order": "spins opposed in none of the Co–Co pairs at 3.85 Å, none at 6.72 Å and all at 12.00 Å", "energy_meV_per_magnetic_atom": 4.0}, {"order": "spins opposed in none of the Co–Co pairs at 3.85 Å, all at 6.72 Å and all at 12.00 Å", "energy_meV_per_magnetic_atom": 10.2}, {"order": "spins opposed in all of the Co–Co pairs at 3.85 Å, half at 6.72 Å and half at 12.00 Å", "energy_meV_per_magnetic_atom": 99}]}, "structure": {"cell": {"a": 3.848, "b": 12.88, "c": 23.532}, "sites": [["Y", "4c", 0, 0.4642, 0.25], ["Y", "8f", 0, 0.0901, 0.612], ["Y", "8f", 0, 0.1929, 0.1789], ["Y", "8f", 0, 0.3626, 0.5363], ["Co", "4c", 0, 0.8027, 0.25], ["S", "4a", 0, 0, 0], ["S", "8f", 0, 0.2757, 0.0708], ["S", "8f", 0, 0.4493, 0.6411]], "relaxed_in": "r²SCAN", "starting_structure": "a calculated one from the Alexandria database"}, "ground_state": {"method": "r²SCAN", "program": "dft", "energy_above_hull_meV_per_atom": 5}, "notes_on_the_results": {"notes": ["By their coarse meshes of k-points, the list's energies can be several meV off.", "The magnetic order is undecided, since the lowest states are too close to rank with confidence. One of them has a net moment of 1.1 μB per formula unit, and the values are for another. Spins are parallel out to 11.58 Å, and opposed in half of the Co–Co pairs at 12.00 Å and in half at 12.82 Å. The spins form (001) layers 11.8 Å apart, two up and two down.", "This is the lowest state found from 13 collinear starts. The list's distances and energies, per Co, are from rougher runs with fewer k-points, on the structure relaxed from parallel spins. With the full k-points, and relaxed only where that promised a gain, this state lies 3.3 meV per Co below parallel spins. Relaxing this order promised next to no gain, so its structure is the one to which the parallel start relaxed. The list leaves out further states, from +10.4 up."]}}